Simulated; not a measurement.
{"formula": "NaSb2F7·H2O", "space_group": "P2_1/c", "property": "orbital make-up of the electronic states", "method": {"name": "r²SCAN, with Löwdin's projections of the states", "program": "our DFT code", "known_error": "In our tests on 61 crystals, our DFT code and VASP agreed within 0.05 eV on a centre and 1 point on a share nine times in ten, but another choice of orbitals often changes a share by 10 to 60% of itself, and typically moves a centre by 0.1 eV, or by 0.3 for an early metal's d and 0.7 for a metal's p."}, "notes": ["Our DFT code projects the states on free atoms' orbitals, made orthogonal by Löwdin's method, and our own script averages over energy, so counts and shares are approximate.", "A shell's centre is the mean energy of the middle 80% of its filled states, over all its element's atoms, and its marks are the means around their 10% and 90% points. Its count includes its share of the bonds, so a formally empty shell has one too.", "What a shell has below the lowest energy that is counted, as in the 2s bands of N, O and F, is left out, so its count can be short.", "Energies are from the valence-band top, and states are counted down to −12 eV, or −17 for Sb 5s. A shell may have gaps between its marks, so its centre is a mean and needn't be a level. Weight in a distant band can pull a mark far out, and the centre too.", "The shares of the highest filled and the lowest empty state are means over any states that are degenerate with them. Those within 0.3 eV can differ, since a flatter band nearby can outweigh that state.", "The rest of the states lies in shells that aren't named, such as most elements' outer s, or in no orbital, as between the atoms. Most metals' empty p shells aren't projected on, so their neighbours' counts and shares take in part of that weight.", "These states are calculated without spin–orbit coupling, which would split Sb 5p.", "The remaining notes are on the crystal's structure and ground state.", "The gap of a halide in r²SCAN is typically 25 to 35% too narrow, by our tests."], "values": {"filled_shells": {"Sb 5s": {"electrons_per_atom": 1.6, "centre_eV": -5.08, "lower_mark_eV": -8.3, "upper_mark_eV": -0.2}, "Sb 5p": {"electrons_per_atom": 1.2, "centre_eV": -3.62, "lower_mark_eV": -5.1, "upper_mark_eV": -0.4}, "O 2p": {"electrons_per_atom": 5.0, "centre_eV": -3.91, "lower_mark_eV": -7.2, "upper_mark_eV": -1.3}, "H 1s": {"electrons_per_atom": 0.3, "centre_eV": -6.79, "lower_mark_eV": -7.5, "upper_mark_eV": -4.1}, "F 2p": {"electrons_per_atom": 5.6, "centre_eV": -3.28, "lower_mark_eV": -5.4, "upper_mark_eV": -2.0}}, "shares_within_0.3_eV_of_the_valence_band_top_percent": {"F 2p": 40, "Sb 5s": 32, "Sb 5p": 15, "O 2p": 12, "the rest": 2}, "shares_within_0.3_eV_of_the_conduction_band_bottom_percent": {"Sb 5p": 74, "F 2p": 13, "O 2p": 1, "Sb 5s": 1, "H 1s": 1, "the rest": 11}, "shares_of_the_highest_filled_state_percent": {"F 2p": 37, "Sb 5s": 33, "Sb 5p": 17, "O 2p": 11, "the rest": 2}, "shares_of_the_lowest_empty_state_percent": {"Sb 5p": 73, "F 2p": 13, "O 2p": 2, "H 1s": 1, "Sb 5s": 1, "the rest": 11}}, "structure": {"cell": {"a": 5.338, "b": 9.457, "c": 13.517, "beta": 96.22}, "sites": [["Na", "4e", 0.2383, 0.0615, 0.4249], ["Sb", "4e", 0.2161, 0.6638, 0.5236], ["Sb", "4e", 0.3779, 0.2006, 0.7086], ["O", "4e", 0.0623, 0.5035, 0.2127], ["H", "4e", 0.0388, 0.531, 0.7367], ["H", "4e", 0.1571, 0.5835, 0.2437], ["F", "4e", 0.008, 0.1766, 0.8727], ["F", "4e", 0.0915, 0.6461, 0.9888], ["F", "4e", 0.1061, 0.1035, 0.0615], ["F", "4e", 0.2953, 0.7137, 0.3199], ["F", "4e", 0.425, 0.5445, 0.7289], ["F", "4e", 0.4299, 0.1025, 0.5812], ["F", "4e", 0.4667, 0.7131, 0.1349]], "relaxed_in": "r²SCAN", "starting_structure": "a calculated one from the Materials Project"}, "ground_state": {"method": "r²SCAN", "program": "our DFT code", "energy_above_hull_meV_per_atom": 0, "magnetic_order": "none"}, "run_times": {"this_property": ["Our DFT code, r²SCAN single point with density of states (52 atoms, 45 k-points, 330-point k-mesh for the density of states): 2.5 min on 16 vCPUs (AMD EPYC)."]}}